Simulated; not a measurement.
{"material": "amorphous SiO₂/largely crystalline HfO₂ with an oxide layer of 50% Ga and 50% Gd", "family": "dipole layers between amorphous silica and largely crystalline hafnia", "design": {"dopant": "Ga", "codopant": "Gd", "share": 50}, "added_cations_1e14_per_cm2": {"Ga": 3.63, "Gd": 3.63}, "method": "Learned potentials made this structure. NEP89 quenched the two films, and PET-MAD relaxed them, and then, with every mass set to 25 u, melted the middle of the stack at 5000 K, held it at 3200 K for 4.5 ps, cooled it to 1400 K in 9 ps and then to 100 K, and relaxed it. r²SCAN in VASP at 420 eV (PAW, Γ point, dipole correction) then relaxed it for up to 12 steps, towards 0.12 eV/Å. Atoms tagged 0 stayed where the potentials put them, and those tagged 2 moved as one body. A threshold shift is the vacuum step of a blank, which is the same stack with a layer of HfO₂, less this stack's. The learned potential is poor for open 4f shells, so it melted Y in place of Gd, and only the DFT relaxation tells the two apart. There Gd is trivalent, with its 4f electrons held in the core, so their levels are left out of the gap. Our DFT code has no PAW file of Eu, Gd or Yb with 4f in the core, so VASP calculated these cells. The undoped ones are our DFT code's.", "check_against_measurements": "This method missed its check: for six elements, differences between mean shifts were 0.32 V off, where 0.25 was allowed and predicting no change gives 0.44. That supports a large change's direction, and not its size. The other quantities are unchecked. No measured shift was compared for Ga. Measured with Gd alone, in other stacks: about −0.35 V from a cap of unknown dose, though +0.11 V without the gate's silicon overlayer (Caraveo-Frescas et al., Applied Physics Letters, 2012).", "limits": "There is no silicon channel, gate metal or fixed charge, and the layer was put at the interface by hand. The potentials have no explicit long-range electrostatics. PET-MAD's energies favour large dipoles more than r²SCAN's do, so it probably exaggerates differences between layers. The slab's free faces can set its gap. The melt's height is fixed by an assumed volume for each oxide, which the added thickness mostly repeats.", "note": "This is one small glass. Its step scatters from glass to glass by 0.6 to 1.2 V, depending on the layer, so only the mean of many is a prediction. A state's shares are of its weight inside VASP's PAW spheres, and another division would give other shares.", "zero_of_the_shifts": "The blank only adds HfO₂ to HfO₂, which should shift nothing, yet its vacuum step lies 0.26 ± 0.05 V from that of the stack with no layer, for an unknown cause. So the zero of these shifts is unsure by about that much, and those from the blank were mostly more negative than the measured ones. This layer's mean shift is negative from the blank and positive from the stack with no layer, so the calculation doesn't show which way it moves a threshold.", "threshold_shift_of_all_cells_V": {"mean": -0.247, "standard_error": 0.072, "cells": 127, "mean_from_the_stack_with_no_layer": 0.017}, "r2SCAN": {"vacuum_step_hafnia_less_silica_eV": -1.287, "slab_gap_eV": 4.323, "highest_filled_state_shares": {"O": 0.91, "Si": 0.0, "Hf": 0.03, "Gd": 0.03, "Ga": 0.03}, "lowest_empty_state_shares": {"O": 0.22, "Si": 0.02, "Hf": 0.5, "Gd": 0.19, "Ga": 0.08}, "threshold_shift_V": -0.272, "largest_force_left_eV_per_angstrom": 0.157, "dopants": {"Ga": {"effective_coordination_number": 4.42, "oxygen_bond_angstrom": 1.898, "share_of_its_oxygens_on_Si": 0.4, "share_of_its_oxygens_on_Hf": 0.4}, "Gd": {"effective_coordination_number": 4.74, "oxygen_bond_angstrom": 2.26, "share_of_its_oxygens_on_Si": 0.4, "share_of_its_oxygens_on_Hf": 0.5}}, "Si_O_Si_bridges": 43, "oxygens_on_one_Si": 10, "O_O_bonds": 0}, "structure_from_the_learned_potentials": {"cell_angstrom": [10.5, 10.5, 29.0], "elements": "O O Si O O O O Si Si O O Si O O O Si O O Si Si Si O O Si O O O Si O O Si Si O O O O O Si Si O O O Si Si O O Si O O Si O O O O O O O O O Si O Si Si O O O O Si Si O O Si O Hf O Hf O Hf Hf O O Hf Hf O O O O Hf O O O O O O O Hf O Hf O Hf O Hf O O Hf O O Hf O O O Hf O Hf O O O O O Hf O O O Hf O O O O Hf Hf O Hf Hf Hf O O O Hf O O O O O Hf Gd Gd O O O Gd O Ga Ga O Ga O O Gd O O O Ga O O", "tags": "01110100010100111001001000001100110001001010111011101010000110101111011111221112112122221122211211111212211122222222111112111212122112122221122211111111111111111111", "positions_angstrom": [[2.293, 9.936, 7.288], [8.11, 0.251, 10.071], [3.35, 6.692, 11.375], [1.931, 4.817, 14.713], [10.026, 10.475, 7.493], [5.597, 0.41, 10.722], [7.614, 9.796, 6.184], [3.198, 8.731, 6.694], [0.568, 2.601, 8.761], [4.537, 4.565, 14.418], [9.346, 1.275, 5.396], [5.689, 2.036, 10.382], [1.461, 1.271, 8.769], [9.196, 4.045, 5.528], [7.147, 2.531, 11.003], [6.106, 6.89, 9.857], [7.237, 7.766, 13.571], [6.15, 9.936, 8.34], [1.002, 10.329, 8.188], [7.411, 6.359, 12.653], [3.392, 6.002, 7.57], [3.493, 7.612, 7.846], [4.987, 9.087, 14.543], [0.441, 7.893, 5.893], [5.853, 1.203, 6.378], [0.282, 7.858, 7.535], [1.754, 5.787, 7.636], [6.083, 5.442, 6.835], [6.806, 8.364, 10.1], [7.122, 5.184, 13.783], [0.398, 6.431, 8.345], [9.341, 2.633, 6.317], [6.71, 6.113, 11.209], [4.297, 2.933, 10.491], [2.081, 8.043, 5.621], [0.166, 2.857, 7.219], [4.703, 9.292, 6.212], [3.197, 4.03, 9.855], [6.062, 10.117, 6.723], [10.09, 9.16, 5.312], [2.747, 2.084, 16.184], [6.029, 2.026, 8.839], [3.279, 5.585, 14.273], [9.2, 10.286, 6.088], [0.929, 9.411, 9.535], [1.673, 3.589, 9.456], [1.182, 9.087, 11.1], [9.614, 5.577, 7.75], [9.302, 1.559, 12.138], [5.998, 4.912, 15.029], [9.692, 2.439, 9.687], [6.267, 6.156, 8.278], [3.636, 6.511, 12.979], [4.55, 5.86, 6.369], [1.403, 10.389, 11.993], [10.116, 6.56, 5.382], [7.469, 5.895, 6.062], [5.995, 3.833, 6.839], [8.076, 2.392, 7.297], [6.681, 9.985, 9.85], [2.383, 7.969, 11.176], [9.087, 5.544, 6.173], [8.593, 1.71, 10.708], [3.85, 4.76, 8.54], [10.38, 8.265, 11.686], [2.963, 5.185, 10.94], [4.572, 7.042, 10.342], [10.395, 6.655, 11.543], [6.465, 2.39, 7.321], [8.99, 6.132, 12.303], [0.152, 6.404, 9.929], [6.604, 9.036, 14.509], [4.67, 4.662, 18.032], [8.196, 0.876, 19.584], [4.722, 0.539, 21.678], [8.214, 1.801, 23.257], [9.858, 1.976, 19.73], [1.257, 5.976, 19.509], [3.013, 3.279, 18.137], [6.46, 2.952, 23.686], [1.256, 7.41, 17.78], [6.507, 8.69, 18.381], [9.96, 4.387, 22.155], [3.221, 9.213, 16.399], [4.721, 5.789, 21.673], [9.967, 0.51, 23.631], [1.21, 0.544, 21.674], [4.716, 7.048, 23.254], [3.134, 6.644, 15.556], [9.624, 8.732, 16.307], [9.97, 8.202, 23.684], [8.217, 8.517, 21.871], [4.719, 8.516, 21.866], [8.202, 7.449, 18.087], [8.237, 4.794, 17.919], [4.715, 1.801, 23.257], [10.197, 3.105, 16.042], [4.7, 6.026, 19.514], [6.505, 4.658, 19.914], [6.469, 3.478, 18.086], [6.417, 7.179, 19.759], [1.212, 1.802, 23.256], [1.165, 9.99, 18.16], [1.211, 3.268, 21.865], [1.213, 7.052, 23.251], [3.054, 1.935, 19.678], [1.483, 4.856, 17.726], [9.853, 3.346, 18.061], [6.47, 0.511, 23.629], [4.714, 3.263, 21.862], [2.963, 5.759, 23.617], [9.967, 9.639, 22.158], [8.21, 5.794, 21.674], [2.962, 4.382, 22.152], [8.211, 3.267, 21.867], [1.205, 5.792, 21.671], [6.508, 3.757, 16.008], [2.908, 4.6, 19.96], [6.478, 2.014, 19.696], [10.016, 8.686, 18.31], [3.03, 9.927, 19.993], [2.964, 8.199, 23.683], [8.234, 10.024, 18.091], [4.795, 0.876, 19.588], [10.021, 4.642, 19.864], [6.465, 5.759, 23.63], [10.053, 7.163, 19.714], [6.464, 8.201, 23.688], [2.878, 8.737, 18.329], [6.47, 9.634, 22.16], [8.222, 0.544, 21.676], [1.158, 0.898, 19.603], [8.245, 6.006, 19.569], [6.463, 4.386, 22.157], [6.483, 9.917, 20.037], [9.962, 2.953, 23.684], [2.964, 0.51, 23.625], [8.216, 7.049, 23.258], [2.963, 2.951, 23.682], [2.96, 7.153, 19.701], [9.938, 9.94, 20.035], [1.216, 8.519, 21.86], [9.96, 5.76, 23.627], [2.967, 9.635, 22.157], [8.814, 0.22, 15.908], [8.332, 6.936, 15.986], [0.137, 0.57, 14.794], [1.085, 2.604, 13.533], [4.927, 10.101, 18.028], [10.467, 4.491, 13.825], [8.185, 2.143, 17.782], [0.344, 1.004, 12.94], [1.368, 6.082, 16.279], [10.202, 6.004, 15.496], [4.538, 7.795, 15.939], [5.961, 6.387, 15.729], [4.805, 2.134, 17.773], [4.268, 0.549, 16.096], [7.361, 10.424, 14.312], [6.863, 8.737, 16.148], [4.724, 7.571, 17.886], [1.112, 2.109, 15.35], [1.155, 2.377, 18.197], [0.899, 5.792, 12.403]]}, "structure_after_r2SCAN": {"cell_angstrom": [10.5, 10.5, 29.0], "elements": "O O Si O O O O Si Si O O Si O O O Si O O Si Si Si O O Si O O O Si O O Si Si O O O O O Si Si O O O Si Si O O Si O O Si O O O O O O O O O Si O Si Si O O O O Si Si O O Si O Hf O Hf O Hf Hf O O Hf Hf O O O O Hf O O O O O O O Hf O Hf O Hf O Hf O O Hf O O Hf O O O Hf O Hf O O O O O Hf O O O Hf O O O O Hf Hf O Hf Hf Hf O O O Hf O O O O O Hf Gd Gd O O O Gd O Ga Ga O Ga O O Gd O O O Ga O O", "tags": "01110100010100111001001000001100110001001010111011101010000110101111011111221112112122221122211211111212211122222222111112111212122112122221122211111111111111111111", "positions_angstrom": [[2.293, 9.936, 7.288], [8.142, 0.249, 10.055], [3.453, 6.665, 11.307], [2.215, 4.627, 14.423], [10.026, 10.475, 7.493], [5.633, 0.39, 10.728], [7.614, 9.796, 6.184], [3.198, 8.731, 6.694], [0.568, 2.601, 8.761], [4.837, 4.394, 14.037], [9.346, 1.275, 5.396], [5.711, 2.016, 10.386], [1.461, 1.271, 8.769], [9.196, 4.045, 5.528], [7.173, 2.505, 11.015], [6.185, 6.884, 9.788], [7.538, 7.651, 13.256], [6.15, 9.936, 8.34], [1.002, 10.329, 8.188], [7.646, 6.23, 12.388], [3.392, 6.002, 7.57], [3.493, 7.612, 7.846], [5.255, 8.896, 14.082], [0.441, 7.893, 5.893], [5.853, 1.203, 6.378], [0.282, 7.858, 7.535], [1.754, 5.787, 7.636], [6.083, 5.442, 6.835], [6.866, 8.362, 10.081], [7.418, 5.033, 13.483], [0.398, 6.431, 8.345], [9.341, 2.633, 6.317], [6.896, 6.006, 10.988], [4.314, 2.897, 10.486], [2.081, 8.043, 5.621], [0.166, 2.857, 7.219], [4.703, 9.292, 6.212], [3.222, 3.994, 9.843], [6.062, 10.117, 6.723], [10.09, 9.16, 5.312], [3.183, 2.022, 15.758], [6.029, 2.026, 8.839], [3.564, 5.408, 14.036], [9.2, 10.286, 6.088], [0.934, 9.375, 9.488], [1.681, 3.578, 9.465], [1.33, 9.074, 11.017], [9.614, 5.577, 7.75], [9.415, 1.554, 12.094], [6.282, 4.741, 14.69], [9.691, 2.458, 9.673], [6.267, 6.156, 8.278], [3.871, 6.502, 12.864], [4.55, 5.86, 6.369], [1.696, 10.393, 11.819], [10.116, 6.56, 5.382], [7.469, 5.895, 6.062], [5.995, 3.833, 6.839], [8.076, 2.392, 7.297], [6.712, 9.976, 9.842], [2.496, 7.936, 11.044], [9.087, 5.544, 6.173], [8.62, 1.703, 10.699], [3.85, 4.76, 8.54], [10.529, 8.314, 11.696], [3.039, 5.152, 10.928], [4.671, 7.001, 10.285], [10.604, 6.709, 11.517], [6.465, 2.39, 7.321], [9.219, 6.013, 12.078], [0.269, 6.428, 9.917], [6.862, 8.934, 14.123], [5.033, 4.521, 17.594], [8.572, 0.732, 19.122], [5.101, 0.388, 21.184], [8.593, 1.65, 22.763], [10.24, 1.824, 19.261], [1.593, 5.825, 19.077], [3.382, 3.122, 17.707], [6.839, 2.801, 23.192], [1.568, 7.262, 17.358], [6.856, 8.554, 17.937], [10.339, 4.236, 21.66], [3.583, 9.087, 16.0], [5.1, 5.638, 21.178], [10.346, 0.36, 23.137], [1.589, 0.394, 21.179], [5.095, 6.898, 22.76], [3.47, 6.394, 15.378], [9.924, 8.634, 15.852], [10.348, 8.051, 23.19], [8.596, 8.366, 21.376], [5.097, 8.365, 21.371], [8.545, 7.315, 17.638], [8.595, 4.633, 17.484], [5.093, 1.65, 22.763], [10.558, 3.066, 15.621], [5.052, 5.892, 19.049], [6.87, 4.509, 19.455], [6.833, 3.32, 17.68], [6.779, 7.019, 19.295], [1.59, 1.651, 22.761], [1.509, 9.822, 17.706], [1.59, 3.118, 21.37], [1.592, 6.901, 22.756], [3.407, 1.759, 19.203], [1.766, 4.665, 17.358], [10.237, 3.219, 17.643], [6.849, 0.36, 23.134], [5.092, 3.112, 21.368], [3.342, 5.608, 23.122], [10.345, 9.488, 21.663], [8.588, 5.644, 21.179], [3.341, 4.231, 21.657], [8.59, 3.117, 21.372], [1.584, 5.641, 21.176], [6.819, 3.567, 15.621], [3.275, 4.444, 19.496], [6.863, 1.859, 19.24], [10.341, 8.541, 17.841], [3.431, 9.763, 19.49], [3.343, 8.048, 23.188], [8.585, 9.871, 17.654], [5.175, 0.722, 19.104], [10.382, 4.487, 19.422], [6.843, 5.608, 23.136], [10.39, 7.008, 19.243], [6.843, 8.05, 23.193], [3.175, 8.557, 17.882], [6.848, 9.484, 21.665], [8.601, 0.393, 21.181], [1.521, 0.742, 19.118], [8.589, 5.867, 19.096], [6.841, 4.235, 21.662], [6.852, 9.771, 19.579], [10.34, 2.802, 23.19], [3.343, 0.359, 23.13], [8.594, 6.898, 22.764], [3.342, 2.8, 23.188], [3.294, 6.985, 19.238], [10.299, 9.791, 19.558], [1.595, 8.368, 21.366], [10.339, 5.61, 23.132], [3.346, 9.484, 21.663], [9.091, 0.167, 15.506], [8.632, 6.818, 15.523], [0.497, 0.538, 14.526], [1.431, 2.551, 13.147], [5.414, 10.015, 17.52], [10.664, 4.321, 13.514], [8.57, 1.989, 17.324], [0.569, 0.989, 12.69], [1.654, 5.886, 15.919], [10.487, 5.835, 15.18], [4.848, 7.652, 15.533], [6.235, 6.223, 15.368], [5.17, 2.014, 17.368], [4.675, 0.425, 15.614], [7.543, 10.363, 13.937], [7.126, 8.623, 15.745], [5.06, 7.464, 17.494], [1.526, 2.082, 14.996], [1.518, 2.182, 17.692], [1.144, 5.926, 12.395]]}, "run_times": ["melt and quench of 2 cells with the learned potential PET-MAD, 64 runs (164 atoms): 2,057 to 6,006 s each on 4 vCPUs (AMD EPYC, Intel Xeon).", "r²SCAN relaxation in VASP, 128 runs (164 atoms): 803 to 10,857 s each on 16 vCPUs (AMD EPYC, Intel Xeon).", "HSE06 single point in VASP, 4 runs (164 atoms): 1,574 to 2,315 s each on 16 vCPUs (AMD EPYC, Intel Xeon)."]}